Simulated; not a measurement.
{"formula": "WOCl3", "space_group": "P4_2/mnm", "property": "band gap and magnetic moments under pressure", "method": {"name": "r²SCAN+U+rVV10 (U = 3 eV on W), from cells of slightly less and more volume with the shape and atoms relaxed, at 0 K", "program": "dft", "known_error": "In our tests of r²SCAN on nine mostly stiff crystals without moments, the gap's dE/d ln V was on average 1.0 eV from the measured one and its dE/dP 7 meV per GPa, though a soft crystal's error per GPa can be many times that, and those tests say nothing of a magnet's slopes."}, "notes": ["Its molecules, chains or layers are only weakly bound to one another, so the modulus, and any slope per GPa, is rough.", "The slopes leave out spin–orbit coupling, which can change them.", "The remaining notes are on the crystal's structure and ground state.", "The magnetic orders were compared without spin–orbit coupling, which is strong on W, and can change which is lowest.", "r²SCAN+U+rVV10 can choose the wrong magnetic order, or give one to a crystal that really has none.", "A U can give moments to a compound with one d electron that really has none, as it does the metal SrVO₃, and VO₂, whose ions really pair."], "caution": "Some of these results are doubtful; see the notes after them.", "structure": {"cell": {"a": 10.888, "c": 3.736}, "sites": [["W", "4f", 0.1213, 0.1213, 0], ["O", "4g", 0.391, 0.609, 0], ["Cl", "4g", 0.1086, 0.8914, 0], ["Cl", "8i", 0.1122, 0.3306, 0]], "relaxed_in": "r²SCAN+U+rVV10 (U = 3 eV on W)", "starting_structure": "a calculated one from the Materials Project"}, "values": {"gap_slope_with_pressure_meV_per_GPa": -58.0, "gap_slope_with_log_volume_eV": 0.93, "least_direct_gap_slope_with_log_volume_eV": 0.75, "log_moment_slope_with_log_volume": 0.08, "hydrostatic_bulk_modulus_GPa": 16.0}, "ground_state": {"method": "r²SCAN+U+rVV10", "program": "dft", "energy_above_hull_meV_per_atom": 0, "band_gap_eV": 0.97, "band_gap_with_spin_orbit_eV": 0.93, "magnetic_order": "antiferromagnetic", "kind_of_order_is_decided_in_this_method": false}, "notes_on_the_results": {"notes": ["With 2% less and more volume (steps of 0.02 in ln V), and the shape and atoms relaxed, in the same magnetic order, the pressure changes by +0.36 and −0.28 GPa, which is a bulk modulus of 16.0 GPa. Each 1% of volume changes a by 0.49% and c by 0.02%.", "The r²SCAN+U+rVV10 gap changes by −20 meV when squeezed and by +17 meV when stretched, so dE/d ln V is 0.93 eV and dE/dP is −58.0 meV per GPa.", "The least direct gap changes by −15 meV when squeezed and by +15 meV when stretched, so its dE/d ln V is 0.75 eV and its dE/dP is −47.0 meV per GPa.", "The integral of the spin density's size, which is 0.24 μB per atom, changes by −0.17% when squeezed and by +0.15% when stretched, so d ln m/d ln V is 0.08.", "Its elastic constants didn't settle whether the structure is mechanically stable, and these results are for it with its symmetry kept.", "A slope of under 1 eV in the volume is within the method's error, so even its sign is unsure.", "The remaining notes are on the crystal's structure and ground state.", "The magnetic order is undecided, since the lowest states are too close to rank with confidence.", "The gap depends on the order: in r²SCAN+U+rVV10 and on the same k-points, another state, with a net moment of 1.0 μB per formula unit, has a gap that is 0.38 eV narrower.", "A U works against bonds between atoms of Mo or W, and favours moments in their place. In this crystal, atoms of Mo or W have moments, and their polyhedra share edges or faces. Not all such neighbours really bond. But if these do, their moments, their couplings and the gap may be false, and a form with shorter bonds may be more stable. An oxide may also seem much more stable than it is: of 36 with such moments, the U lowered the energy above the hull in 28, and by over 100 meV per atom in 11.", "The gap in r²SCAN+U+rVV10 may be too narrow, but a U on Mo or W can also open a gap in a crystal that is really a metal."]}, "run_times": {"this_property": ["r²SCAN+U+rVV10 relaxation in a fixed cell, 5 runs (20 atoms, 80 k-points, spin-polarised): from 20 s (2 steps) to 45 s (5 steps) on 16 vCPUs (AMD EPYC), summing to 2.5 min.", "r²SCAN+U+rVV10 single point with band energies, 3 runs (20 atoms, 80 k-points, spin-polarised): from 19 s (bands at 23 k-points) to 22 s (bands at 24 k-points) on 16 vCPUs (AMD EPYC), summing to 60 s.", "Together these used 55 vCPU-minutes."]}}